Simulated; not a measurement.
{"formula": "Ba3Ge6O12N2", "space_group": "P-3", "property": "Seebeck coefficient against doping and temperature", "of": {"carriers": "electrons"}, "method": {"name": "Boltzmann equation at a constant relaxation time, on r²SCAN's bands with spin–orbit coupling", "program": "The DFT code and BoltzTraP2 26.3.1", "known_error": "In our only tests with gaps over 1 eV in r²SCAN, on three oxides and TiCoSb, whose gaps reach 2.2 eV, it fell short of all 14 measured coefficients, typically by a third."}, "notes": ["BoltzTraP2 interpolated the bands from 60 k-points that symmetry leaves distinct, and misses further points near the edges by about 2 meV.", "Each mass is that of one parabolic band with as many electrons and the same conductivity or Seebeck coefficient.", "The values without an axis are for grains of all orientations side by side.", "While one sign of carrier conducts, the coefficient depends on how the relaxation time changes with energy, and not on its length. The second set of values has scattering in proportion to the density of states, which in doped crystals missed measurements by more, nearly always falling short, and sometimes had the wrong sign.", "The highest power factor is sought among the dopings of 10¹⁷ to 10²¹ per cm³ that give the coefficient the carriers' own sign, and leave the Fermi level within 0.5 eV of the gap.", "Doping only moves the Fermi level in the static crystal's bands, which is crude at 10²¹ per cm³. Phonon drag and polarons are left out, and whether the crystal can be so doped or so heated isn't calculated.", "The remaining notes are on the crystal's structure and ground state.", "The gap in r²SCAN is typically 20 to 30% too narrow, by our tests."], "caution": "Some of these results are doubtful; see the notes after them.", "structure": {"cell": {"a": 7.774, "c": 6.648}, "sites": [["Ba", "1a", 0, 0, 0], ["Ba", "2d", "1/3", "2/3", 0.1062], ["Ge", "6g", 0.1624, 0.4035, 0.6176], ["O", "6g", 0.0218, 0.3168, 0.3913], ["O", "6g", 0.0469, 0.3571, 0.8454], ["N", "2d", "1/3", "2/3", 0.5621]], "relaxed_in": "r²SCAN", "starting_structure": "a guess, made by putting other elements into another crystal's structure, and relaxing or resizing it with learned potentials"}, "values": {"net_doping_per_cm3": [1e+18, 1e+19, 1e+20, 1e+21], "seebeck_coefficient_microvolt_per_K": {"300 K": [-380, -192, -58, null], "600 K": [-471, -276, -108, null], "900 K": [-525, -328, -148, null]}, "seebeck_coefficient_with_scattering_by_density_of_states_microvolt_per_K": {"300 K": [-330, -149, -35, null], "600 K": [-420, -228, -71, null], "900 K": [-472, -276, -102, null]}, "seebeck_coefficient_by_axis_microvolt_per_K": {"a": {"300 K": [-380, -192, -59, null], "600 K": [-472, -277, -109, null], "900 K": [-526, -330, -150, null]}, "c": {"300 K": [-380, -192, -57, null], "600 K": [-470, -275, -107, null], "900 K": [-522, -326, -146, null]}}, "conductivity_over_relaxation_time_1e18_per_ohm_m_s": {"300 K": [0.066, 0.66, 6.1, null], "600 K": [0.064, 0.63, 6.0, null], "900 K": [0.061, 0.61, 5.8, null]}, "conductivity_over_relaxation_time_by_axis_1e18_per_ohm_m_s": {"a": {"300 K": [0.069, 0.68, 6.4, null], "600 K": [0.066, 0.66, 6.3, null], "900 K": [0.064, 0.64, 6.1, null]}, "c": {"300 K": [0.061, 0.61, 5.6, null], "600 K": [0.058, 0.58, 5.4, null], "900 K": [0.056, 0.55, 5.2, null]}}, "fermi_level_above_the_conduction_band_bottom_eV": {"300 K": [-0.05, 0.02, 0.18, null], "600 K": [-0.15, -0.03, 0.17, null], "900 K": [-0.28, -0.1, 0.14, null]}, "conductivity_mass_in_electron_masses": {"300 K": [0.42, 0.43, 0.46, null], "600 K": [0.44, 0.44, 0.47, null], "900 K": [0.46, 0.46, 0.49, null]}, "seebeck_mass_in_electron_masses": {"300 K": [0.41, 0.42, 0.43, null], "600 K": [0.42, 0.42, 0.43, null], "900 K": [0.43, 0.43, 0.43, null]}, "highest_power_factor_over_relaxation_time_1e10_W_per_m_K2_s": {"300 K": 2.6, "600 K": 7.3, "900 K": 13}, "doping_at_that_power_factor_per_cm3": {"300 K": 2e+19, "600 K": 6e+19, "900 K": 1e+20}, "seebeck_coefficient_at_that_power_factor_microvolt_per_K": {"300 K": -130, "600 K": -137, "900 K": -138}, "gap_of_these_bands_eV": 3.89}, "ground_state": {"method": "r²SCAN", "program": "dft", "energy_above_hull_meV_per_atom": 0, "magnetic_order": "none"}, "notes_on_the_results": {"notes": ["The bands have a gap of 3.89 eV, against a gap of 3.89 eV without spin–orbit coupling.", "Within 0.3 eV of their bottom, the conduction bands have minima at Γ (one valley).", "A null Seebeck coefficient at one doping is where the Fermi level would lie over 0.5 eV beyond the gap, which wasn't calculated."]}, "run_times": {"this_property": ["r²SCAN+SOC single point with band energies, 3 runs (23 atoms, 36 k-points): from 22 s (bands at 9 k-points) to 44 s (bands at 63 k-points) on 16 vCPUs, summing to 89 s.", "BoltzTraP2, band interpolation and Boltzmann transport (23 atoms, 15 bands, 60 irreducible k-points): 5 s on 4 vCPUs (AMD EPYC).", "BoltzTraP2, band interpolation and search for valleys (23 atoms, 15 bands, 60 irreducible k-points): 2 s on 4 vCPUs (AMD EPYC).", "Together these used 24 vCPU-minutes."]}}